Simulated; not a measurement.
{"formula": "C7H8N2", "space_group": "I-4", "property": "Bader charges", "method": {"name": "r²SCAN+rVV10, with Bader's analysis of the density", "program": "our DFT code", "known_error": "In our tests on over 100 crystals, our DFT code's and VASP's mean charges of an element differed by 0.01 e in the median, and by about 0.3 e at most, in perchlorates, where our DFT code's match a calculation with all the electrons."}, "notes": ["Sites are numbered by element in the order of the structure's list, and are given only where an element's atoms differ by 0.05 e or more.", "A Bader charge is not an oxidation state: in a salt it's usually smaller, and in an alloy it also counts how the atoms share the space.", "Our own script averages the atoms' charges, and gives any maximum of the density on a bond between two like atoms of a non-metal or metalloid to those atoms.", "The remaining notes are on the crystal's structure and ground state.", "In a crystal of molecules, the gap in r²SCAN+rVV10 was typically 35 to 45% narrower than by G₀W₀ in our tests."], "structure": {"cell": {"a": 15.231, "c": 5.197}, "sites": [["C", "8g", 0.0868, 0.2102, 0.1549], ["C", "8g", 0.0817, 0.8567, 0.6305], ["C", "8g", 0.0975, 0.1198, 0.1665], ["C", "8g", 0.1151, 0.3608, 0.3213], ["C", "8g", 0.1221, 0.264, 0.3464], ["C", "8g", 0.1348, 0.8221, 0.4378], ["C", "8g", 0.1674, 0.2254, 0.5513], ["H", "8g", 0.0111, 0.848, 0.6212], ["H", "8g", 0.0241, 0.6247, 0.9813], ["H", "8g", 0.0396, 0.596, 0.3949], ["H", "8g", 0.0518, 0.24, -0.004], ["H", "8g", 0.0711, 0.0791, 0.0139], ["H", "8g", 0.1166, 0.6269, 0.7837], ["H", "8g", 0.1057, 0.7865, 0.2789], ["H", "8g", 0.1966, 0.266, 0.6999], ["N", "8g", 0.0909, 0.6283, 0.965], ["N", "8g", 0.0986, 0.3935, 0.0944]], "relaxed_in": "r²SCAN+rVV10", "starting_structure": "a measured one from the Crystallography Open Database"}, "values": {"mean_charges_e": {"C": 0.14, "H": 0.2, "N": -1.31}, "charges_of_unlike_sites_e": {"C1": -0.03, "C2": -0.04, "C3": -0.04, "C4": 1.24, "C5": -0.03, "C6": -0.03, "C7": -0.05, "H1": 0.06, "H2": 0.47, "H3": 0.36, "H4": 0.07, "H5": 0.04, "H6": 0.49, "H7": 0.06, "H8": 0.07, "N1": -1.35, "N2": -1.28}, "mean_basin_volumes_Å3": {"C": 10.4, "H": 5.1, "N": 17.1}}, "ground_state": {"method": "r²SCAN+rVV10", "program": "our DFT code", "energy_above_hull_meV_per_atom": 145, "magnetic_order": "none"}, "notes_on_the_results": {"notes": ["The remaining notes are on the crystal's structure and ground state.", "Its volume ends 8% smaller than in the measured structure from which it began. The calculation leaves out thermal and zero-point expansion."]}, "run_times": {"this_property": ["Our DFT code, r²SCAN+rVV10 single point with Bader charges (68 atoms, 81 k-points): 48 s on 16 vCPUs (Intel Xeon)."]}}